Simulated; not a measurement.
{"step": "CCHCHCO* → CHCHC* + CO*", "face": "Ru(0001)", "about": "Part of a network of reactions for the thermal atomic layer deposition of Ru on itself. The slab was cut from the crystal at rev-vdW-DF2's lattice (a = 2.711, c = 4.276 Å), and is 6.4 Å thick, with its lowest 50% of atoms held. In rev-vdW-DF2's tests of this slab with Cl, CO and an adatom, a finer k-mesh than the energies' moved an energy of adsorption by up to 0.01 eV (0.5%), a wider cell (where the site was the same) by 0.01 eV (0.6%), and more held layers by 0.07 eV (3.3%), where the percentages are of those energies' mean size.", "method": "Plane-wave PAW DFT in our DFT code. rev-vdW-DF2 made the structures and vibrations, from starts that learned potentials proposed, and r²SCAN+rVV10, optB88-vdW and RPBE are single points on those structures. optB88-vdW is close kin to rev-vdW-DF2, so their agreement shows little, and RPBE has no dispersion, so it binds large fragments too weakly. A star marks what is adsorbed. Each fragment is alone in its cell on a clean face, where a film that grows is crowded and rough. Energies are electronic, with no zero-point energy unless they say so. The slab is Ru64, with its lowest 32 atoms held, in a cell of 1.02 nm² by 22.5 Å, with a dipole correction. Its k-mesh is 2×2 shifted for structures and 3×3 shifted for energies, which are extrapolated from a Gaussian smearing of 0.2 eV. Each energy had a search for lower electronic states. rev-vdW-DF2's also tested for a magnet, and the other methods have spin only where it found one. Wavenumbers are with the slab held still, so by the reduced mass the stretch of a bond to one of its atoms is too low, by up to about half where that atom is much the lighter. Reactants and products are each at their lowest found, and apart, from runs that aren't among those timed here. Atoms count as bonded within 1.22 times the sum of their covalent radii plus 0.1 Å, and hollows of different stacking aren't told apart.", "search": "The learned potential PET-MAD began 18 scans and 40 guesses with the bonds half made, and refined the lowest, which it also tried at 24 other places. Another learned potential climbed from 32 copies of the lowest tops. DFT tried 2 of the lowest paths, and a lower one may exist. Moves between sites and conformers are taken to be faster than the step. One calculator jumped between all these structures, which is the likely cause of any warning on its trajectory's energy.", "known_errors": ["Against 15 barriers of small molecules on Ru, Rh, Ir and NiAl, derived from measurements (three are those of functionals that match molecular beams, one of them RPBE), the mean absolute error was 0.41 eV (46% of the mean size) in rev-vdW-DF2, 0.50 (55%) in r²SCAN+rVV10, 0.35 (39%) in optB88-vdW and 0.16 (18%) in RPBE. On average rev-vdW-DF2 put the 7 from the gas 0.56 eV (77%) too low, the 5 splittings on the surface 0.29 eV (31%) too low and the 3 recombinations 0.28 eV (22%) too high. In rev-vdW-DF2, 29 differences between them of over 0.2 eV (0.87 on average) were 58% off, and 86% had the right sign. So rev-vdW-DF2 missed our pass mark (0.2 eV and 25%, with differences under 50% off and 85% right in sign). RPBE met it. Trends between faces are barely tested. No measured case had a halogen, a precursor or a large ligand, or was on Mo or a silicide.", "A random 162 steps were searched again on PET-MAD alone, about three times as hard and from another seed. In rev-vdW-DF2 its top was over 0.1 eV lower (about 14% of a typical barrier) in 24, and that much higher in 11. Only 10 of the lower ones were converged saddles that lead to the products, and those were at most 0.5 eV lower.", "As a test of the program alone, VASP made r²SCAN+rVV10 single points on the same structures for 1099 steps of smaller fragments without spin. Its barriers differed from our DFT code's by a mean 0.004 eV (0.6% of their mean size), and by at most 0.03."], "outcome": "The top is a saddle that was converged on DFT's forces, with a negative curvature along its mode. DFT relaxations from its two sides gave the structures before and after it. Those could stop at 0.05 eV/Å, so either may be a shelf and no true minimum. The saddle's mode hardly changes the reacting C–C distance, so it's mainly another motion, such as a turn, a slide or an approach to the slab.", "top_above_the_reactants_eV": {"rev-vdW-DF2": 0.79, "r²SCAN+rVV10": 0.83, "optB88-vdW": 0.75, "RPBE": 0.6, "range": "0.23 eV, 31% of their mean size (0.08 eV without RPBE)"}, "reaction_energy_eV": {"rev-vdW-DF2": -0.3, "r²SCAN+rVV10": -0.37, "optB88-vdW": -0.36, "RPBE": -0.56, "range": "0.26 eV, 65% of their mean size (0.07 eV without RPBE)", "signs": "agree"}, "rates": {"about": "By transition-state theory, at kT/h over the highest in free energy of the top and the two sides, with no tunnelling, diffusion or count of equivalent paths. Where two fragments meet, a constant is per site, and is to be multiplied by both coverages. The adsorbate's atoms vibrate harmonically on a rigid slab, with imaginary modes and those under 50 cm⁻¹ raised to that, which understates the entropy of what is loosely bound.", "°C": [200, 300, 400], "forward": {"rev-vdW-DF2_zero_point_change_to_the_top_eV": -0.03, "rev-vdW-DF2_prefactor_over_the_top_at_300_°C_per_s": "1.4e+13", "log10_rate_constant_per_s": {"rev-vdW-DF2": [5.0, 6.5, 7.5], "r²SCAN+rVV10": [4.6, 6.2, 7.2], "optB88-vdW": [5.5, 6.9, 7.8], "RPBE": [7.1, 8.2, 9.0], "range": [2.5, 2.0, 1.8], "range_without_RPBE": [0.9, 0.7, 0.6]}}, "backward": {"rev-vdW-DF2_zero_point_change_to_the_top_eV": 0.01, "rev-vdW-DF2_prefactor_over_the_top_at_300_°C_per_s": "8.1e+11", "log10_rate_constant_per_s": {"rev-vdW-DF2": [0.2, 2.2, 3.7], "r²SCAN+rVV10": [-1.0, 1.2, 2.8], "optB88-vdW": [0.0, 2.1, 3.5], "RPBE": [-0.6, 1.6, 3.1], "range": [1.2, 1.0, 0.9], "range_without_RPBE": [1.2, 1.0, 0.9]}}}, "in_rev-vdW-DF2": {"apart": {"CCHCHCO*": "C to 3 Ru (×2); C to 1 Ru (×2); O to 1 Ru", "CHCHC*": "C to 3 Ru; C to 1 Ru; C to 2 Ru", "CO*": "C to 1 Ru"}, "along_the_path": {"before": {"eV_against_the_top_on_the_structures_mesh": -0.77, "parting_C4–C6_Å": 1.44, "bonded": "C to 3 Ru (×2); C to 1 Ru (×2); O to 1 Ru"}, "top": {"eV_against_the_top_on_the_structures_mesh": 0.0, "parting_C4–C6_Å": 1.52, "bonded": "C to 3 Ru; C to 1 Ru (×2); C to 2 Ru"}, "after": {"eV_against_the_top_on_the_structures_mesh": -1.01, "parting_C4–C6_Å": 2.85, "bonded": "C to 3 Ru (×2); C to 1 Ru; C to 2 Ru"}}, "at_the_top": {"bonds_to_the_slab_Å": {"C1–Ru(s)": [1.99, 2.0, 2.13], "C2–Ru(s)": [2.17], "C4–Ru(s)": [2.34, 2.48], "C6–Ru(s)": [1.96]}, "own_bonds_Å": {"C1–C2": 1.43, "C2–H3": 1.09, "C2–C4": 1.45, "C4–H5": 1.1, "C4–C6": 1.52, "C6–O7": 1.21}, "bader_charge_e": -0.82, "bader_charges_e": {"C1": -0.49, "C2": -0.07, "H3": 0.08, "C4": -0.15, "H5": 0.07, "C6": 0.82, "O7": -1.07}, "work_function_eV": {"clean": 5.3, "with_it": 5.22}, "d_band_centre_of_the_bonded_atoms_when_clean_eV": -1.46, "largest_move_of_a_slab_atom_Å": 0.15, "wavenumbers_cm-1": "44i 85 186 251 285 350 431 468 478 563 626 718 783 867 1024 1144 1209 1295 1677 3016 3042", "structure_Å": "C1 0.00 0.00 1.26; C2 -0.17 1.13 2.12; H3 0.61 1.45 2.83; C4 -1.42 1.86 2.08; H5 -1.45 2.81 2.63; C6 -2.75 1.13 2.02; O7 -3.39 0.60 2.89; Ru(s) -1.42 -0.74 0.05; Ru(s) 1.45 -0.71 0.09; Ru(s) 0.02 1.75 0.05; Ru(s) -2.73 1.70 0.15"}}, "run_times": ["a search for a fragment's poses with the learned potential PET-MAD (71 atoms): 737 s on 16 vCPUs (AMD EPYC).", "a search for a step's saddles with the learned potential PET-MAD (71 atoms): 467 s on 16 vCPUs (AMD EPYC).", "rev-vdW-DF2 search for a saddle and its ends in our DFT code, with the learned potential PET-MAD choosing the steps, 2 runs (71 atoms): 516 to 848 s each on 16 vCPUs (AMD EPYC).", "rev-vdW-DF2 relaxation of a slab in our DFT code (64 atoms): 29 s on 16 vCPUs (AMD EPYC).", "rev-vdW-DF2 single point on a slab in our DFT code, with a search for lower electronic states, 3 runs (64 to 71 atoms): 16 to 856 s each on 16 vCPUs (AMD EPYC, Intel Xeon).", "r²SCAN+rVV10 single point on a slab in our DFT code, with a search for lower electronic states, 2 runs (64 to 71 atoms): 130 to 216 s each on 16 vCPUs (AMD EPYC).", "optB88-vdW single point on a slab in our DFT code, with a search for lower electronic states, 2 runs (64 to 71 atoms): 32 to 76 s each on 16 vCPUs (AMD EPYC).", "RPBE single point on a slab in our DFT code, with a search for lower electronic states, 2 runs (64 to 71 atoms): 24 to 55 s each on 16 vCPUs (AMD EPYC).", "searches for saddles and their ends with a learned potential, and not DFT (71 atoms): 22 s on one shared H100.", "rev-vdW-DF2 force constants of an adsorbate by finite differences in our DFT code, 2 runs (71 atoms): 356 to 569 s each on 16 vCPUs (AMD EPYC)."]}